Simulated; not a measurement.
{"formula": "Y2ScAg", "space_group": "Imm2", "property": "Bader charges", "method": {"name": "r²SCAN, with Bader's analysis of the density", "program": "our DFT code", "known_error": "In our tests on over 100 crystals, our DFT code's and VASP's mean charges of an element differed by 0.01 e in the median, and by about 0.3 e at most, in perchlorates, where our DFT code's match a calculation with all the electrons."}, "notes": ["A Bader charge is not an oxidation state: in a salt it's usually smaller, and in an alloy it also counts how the atoms share the space.", "Our own script averages the atoms' charges, and gives any maximum of the density on a bond between two like atoms of a non-metal or metalloid to those atoms.", "Electrons between the atoms, as in an electride, count as an atom's unless the density has a maximum there."], "caution": "Some of these results are doubtful; see the notes after them.", "values": {"mean_charges_e": {"Y": null, "Sc": null, "Ag": -2.18}, "mean_basin_volumes_Å3": {"Y": 22.0, "Sc": 21.7, "Ag": 36.1}, "electrons_outside_the_atoms_per_formula_unit": null}, "structure": {"cell": {"a": 3.629, "b": 5.238, "c": 11.146}, "sites": [["Y", "2a", 0, 0, 0], ["Y", "2b", 0, 0.5, 0.2131], ["Sc", "2a", 0, 0, 0.4244], ["Ag", "2b", 0, 0.5, 0.727]], "relaxed_in": "r²SCAN", "starting_structure": "a calculated one from the Alexandria database"}, "ground_state": {"method": "r²SCAN", "program": "our DFT code", "energy_above_hull_meV_per_atom": 62, "magnetic_order": "none"}, "notes_on_the_results": {"notes": ["The density has maxima away from the nuclei, whose 0.46 electrons per formula unit belong to no atom.", "Some are so faint that a small change of the density could remove them. Y has +1.06 e with them and about +0.93 without and Sc has +0.51 e with them and about +0.33 without, so these charges are not settled.", "The basins leave out 4% of the cell, where the density is under 0.001 electrons per bohr³ or belongs to no atom."]}, "run_times": {"this_property": ["Our DFT code, r²SCAN single point with Bader charges (4 atoms, 1,944 k-points): 36 s on 4 vCPUs (AMD EPYC)."]}}